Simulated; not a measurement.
{"formula": "Hg3AsS4Br", "space_group": "P6_3mc", "property": "relaxed structure and ground state", "method": {"name": "r²SCAN", "program": "dft", "spin_orbit_shift_from": {"band gap": "r²SCAN+SOC", "formation energy": "r²SCAN+SOC"}, "in_general": "The crystal is relaxed with density functional theory in a plane-wave PAW code, using r²SCAN, a meta-GGA functional, with spin. DFT starts from a learned potential's guess (PET-MAD or PET-OMat) where that lies near the starting structure, and from the starting structure too where the guess goes far. A few collinear magnetic orders are tried wherever a moment survives, and the relaxation keeps the starting symmetry unless such an order lowers it. All this is at 0 K, for perfectly ordered crystals, without zero-point energy, spin–orbit coupling, a Hubbard U or long-range dispersion forces."}, "values": {"volume_Å3_per_atom": 26.09, "density_g_per_cm3": 6.26, "formation_energy_eV_per_atom": -0.285, "cohesive_energy_eV_per_atom": 2.22, "band_gap_eV": 1.8, "least_direct_gap_eV": 2.01, "formation_energy_with_spin_orbit_eV_per_atom": -0.293, "band_gap_with_spin_orbit_eV": 1.78, "magnetic_order": "none"}, "structure": {"cell": {"a": 7.505, "c": 9.626}, "sites": [["Hg", "6c", 0.496, 0.504, 0], ["As", "2a", 0, 0, 0.0128], ["S", "2b", "1/3", "2/3", 0.1328], ["S", "6c", 0.1492, 0.8508, 0.3874], ["Br", "2b", "1/3", "2/3", 0.7174]], "relaxed_in": "r²SCAN", "starting_structure": "a measured one from the Crystallography Open Database", "before_relaxation": {"space_group": "P6_3mc", "cell": {"a": 7.43, "c": 9.364}, "sites": [["Hg", "6c", 0.4954, 0.5046, 0], ["As", "2a", 0, 0, 0.018], ["S", "2b", "1/3", "2/3", 0.137], ["S", "6c", 0.1488, 0.8512, 0.3852], ["Br", "2b", "1/3", "2/3", 0.7216]]}}, "measured": ["Measured at an unlisted temperature: a = 7.430 Å and c = 9.364 Å (Inorganic Chemistry, 2000; COD 4321634). The relaxed volume is 4.9% larger. In the measured cell, the relaxed fractional coordinates put every atom within 0.05 Å of its measured place."], "notes_on_the_results": {"notes": ["Relaxed Hg₃AsS₄Br: space group P6_3mc, 18 atoms in the primitive cell, 26.09 Å³ per atom, 6.26 g/cm³", "Neighbours: Hg has 3 S (1 at 2.47 and 2 at 2.55 Å) and 2 Br at 3.05 and 3.44 Å. As has 3 S at 2.28 Å [AsS₃ trigonal pyramid]. S1 has 3 Hg at 2.47 Å. S2 has 1 As at 2.28 Å and 2 Hg at 2.55 Å. Br has 6 Hg (3 at 3.05 and 3 at 3.44 Å). The shortest Hg–Hg distance is 3.66 Å and Hg–As 3.76 Å.", "Formation energy: −0.285 eV per atom, from solid Hg (space group R-3m), black As (space group Cmce, not its usual form), orthorhombic S₈ (space group Fddd) and solid Br₂ (space group Cmce).", "Magnetism: no moments survive from a start with parallel spins.", "Band gap (r²SCAN): 1.80 eV, indirect, from a point near k = (0.28, 0.17, 0) to a point near k = (0, 0, 0.13). The least direct gap is 2.01 eV, at Γ. Here k is in the reciprocal axes of the conventional cell.", "Band gap in r²SCAN, with spin–orbit coupling: 1.78 eV, against 1.80 eV without it. With it the least direct gap is 1.98 eV.", "In r²SCAN the coupling lowers the formation energy by 0.008 eV per atom, to −0.293."]}, "run_times": {"this_calculation": ["The learned potential PET-MAD, first guess at the structure, which DFT may not use (18 atoms): 10 s on 4 vCPUs (AMD EPYC).", "r²SCAN single point, 2 runs (18 atoms): 14 s (18 k-points) and 33 s (3×3×3 k-mesh, spin-polarised) on 4 vCPUs (AMD EPYC).", "r²SCAN relaxation (18 atoms, 3×3×3 k-mesh, 7 steps): 44 s on 4 vCPUs (AMD EPYC).", "r²SCAN relaxation (18 atoms, 100 k-points, 2 steps): 11 s on 16 vCPUs (AMD EPYC).", "r²SCAN single point with band energies (18 atoms, 3×3×3 k-mesh, bands at 34 k-points): 18 s on 16 vCPUs (AMD EPYC).", "r²SCAN single point with band energies (18 atoms, 3×3×3 k-mesh, bands at 23 k-points): 36 s on 4 vCPUs (AMD EPYC).", "r²SCAN+SOC single point with band energies (18 atoms, 18 k-points, bands at 11 k-points): 31 s on 16 vCPUs (AMD EPYC).", "Together these used 25 vCPU-minutes."]}}